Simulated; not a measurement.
{"formula": "BeCl2", "space_group": "Ibam", "property": "band gap under pressure", "method": {"name": "r²SCAN+rVV10, from cells of slightly less and more volume with the shape and atoms relaxed, at 0 K", "program": "dft", "known_error": "In our tests of r²SCAN on nine mostly stiff crystals without moments, the gap's dE/d ln V was on average 1.0 eV from the measured one and its dE/dP 7 meV per GPa, though a soft crystal's error per GPa can be many times that."}, "notes": ["Its molecules, chains or layers are only weakly bound to one another, so the modulus, and any slope per GPa, is rough.", "The remaining notes are on the crystal's structure and ground state.", "A real form can lie above another if it is made at high pressure or temperature. DFT can also misrank two forms, as r²SCAN puts rutile above anatase, and hcp Co above bcc.", "The gap of a halide in r²SCAN+rVV10 is typically 25 to 35% too narrow, by our tests."], "caution": "The crystal's structure or ground state is in some doubt; see the notes after the results.", "structure": {"cell": {"a": 5.155, "b": 9.693, "c": 5.204}, "sites": [["Be", "4a", 0, 0, 0.25], ["Cl", "8j", 0.2129, 0.1135, 0]], "relaxed_in": "r²SCAN+rVV10", "starting_structure": "a measured one from the Crystallography Open Database"}, "values": {"gap_slope_with_pressure_meV_per_GPa": -259, "gap_slope_with_log_volume_eV": 2.92, "least_direct_gap_slope_with_log_volume_eV": 3.93, "hydrostatic_bulk_modulus_GPa": 11.3}, "ground_state": {"method": "r²SCAN+rVV10", "program": "dft", "energy_above_hull_meV_per_atom": 16, "band_gap_eV": 6.96, "magnetic_order": "none"}, "notes_on_the_results": {"notes": ["With 2% less and more volume (steps of 0.02 in ln V), and the shape and atoms relaxed, the pressure changes by +0.24 and −0.21 GPa, which is a bulk modulus of 11.3 GPa. Each 1% of volume changes a by 0.50%, b by 0.40% and c by 0.09%.", "The r²SCAN+rVV10 gap changes by −60 meV when squeezed and by +57 meV when stretched, so dE/d ln V is 2.92 eV and dE/dP is −259.3 meV per GPa.", "The least direct gap changes by −80 meV when squeezed and by +77 meV when stretched, so its dE/d ln V is 3.93 eV and its dE/dP is −349.3 meV per GPa.", "The remaining notes are on the crystal's structure and ground state.", "The crystal lies 16 meV per atom above another structure of this formula, a measured one (COD 1526854) in space group I4_1/acd."]}, "run_times": {"this_property": ["r²SCAN+rVV10 relaxation in a fixed cell, 6 runs (6 atoms, 300 k-points): from 4 s (1 step) to 11 s (3 steps) on 16 vCPUs (AMD EPYC), summing to 46 s.", "r²SCAN+rVV10 single point with band energies, 3 runs (6 atoms, bands at 32 k-points): from 6 s (72 k-points) to 9 s (75 k-points) on 4 vCPUs (AMD EPYC), summing to 23 s.", "Together these used 14 vCPU-minutes."]}}